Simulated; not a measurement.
{"formula": "TiNbAs", "space_group": "Pnma", "property": "plasma frequency and Fermi velocity", "method": {"name": "r²SCAN", "program": "The DFT code and BoltzTraP2 26.3.1", "known_error": "In our tests on 28 metals, its plasma frequencies missed the measured ones by 13% in the median and were mostly too high, most of all in the magnets Fe and FeSn, at 1.7 and 2.6 times the measured."}, "notes": ["BoltzTraP2 interpolated the bands from 3320 irreducible k-points. The sums over the Fermi surface are at 300 K, without spin–orbit coupling. The plasma frequency is Drude's, unscreened. All electrons are taken to have one mean free path λ, which isn't calculated. Correlations that make electrons heavier are left out."], "values": {"plasma_frequency_eV": 3.06, "rms_fermi_velocity_1e5_m_per_s": 3.49, "resistivity_times_mean_free_path_1e-16_ohm_m2": 19.6, "lowest_plasma_frequency_eV": 2.7, "highest_plasma_frequency_eV": 3.3, "resistivity_times_mean_free_path_along_best_axis_1e-16_ohm_m2": 17.1, "resistivity_times_mean_free_path_along_worst_axis_1e-16_ohm_m2": 23.4}, "structure": {"cell": {"a": 6.764, "b": 3.517, "c": 8.413}, "sites": [["Ti", "4c", 0.0476, 0.25, 0.1685], ["Nb", "4c", 0.139, 0.25, 0.5616], ["As", "4c", 0.2443, 0.25, 0.8579]], "relaxed_in": "r²SCAN", "starting_structure": "a calculated one from the Open Quantum Materials Database"}, "ground_state": {"method": "r²SCAN", "program": "dft", "energy_above_hull_meV_per_atom": 0, "magnetic_order": "none"}, "notes_on_the_results": {"notes": ["The plasma frequency is 3.30 eV along a, 3.15 along c and 2.70 along b, with a root mean square of 3.06. On their own k-mesh, these sums have 0.49 states per eV and atom at the Fermi level.", "The resistivity times λ is 17.1 × 10⁻¹⁶ Ω m² along a, 19.3 along c and 23.4 along b, with a harmonic mean of 19.6."]}, "run_times": {"this_property": ["r²SCAN single point with band energies, 11 runs (12 atoms, 240 k-points): from 10 s (bands at 75 k-points) to 39 s (bands at 1,218 k-points) on 16 vCPUs (AMD EPYC), summing to 4.5 min.", "BoltzTraP2, band interpolation and Boltzmann transport, 4 runs (12 atoms): from 3 s (7 bands, 75 irreducible k-points) to 9 s (8 bands, 1,218 irreducible k-points) on 4 vCPUs (AMD EPYC), summing to 20 s.", "BoltzTraP2, band interpolation and Boltzmann transport (12 atoms, 8 bands, 3,320 irreducible k-points): 41 s on 32 vCPUs (AMD EPYC).", "Together these used 94 vCPU-minutes."]}}